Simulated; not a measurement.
{"formula": "LaRuGa3", "space_group": "Pm-3m", "property": "orbital make-up of the electronic states", "method": {"name": "r²SCAN, with Löwdin's projections of the states", "program": "our DFT code", "known_error": "In our tests on 61 crystals, our DFT code and VASP agreed within 0.05 eV on a centre and 1 point on a share nine times in ten, but another choice of orbitals often changes a share by 10 to 60% of itself, and typically moves a centre by 0.1 eV, or by 0.3 for an early metal's d and 0.7 for a metal's p."}, "notes": ["Our DFT code projects the states on free atoms' orbitals, made orthogonal by Löwdin's method, and our own script averages over energy, so counts and shares are approximate.", "A shell's centre is the mean energy of the middle 80% of its filled states, over all its element's atoms, and its marks are the means around their 10% and 90% points. Its count includes its share of the bonds, so a formally empty shell has one too.", "Energies are from the Fermi level, and states are counted down to −12 eV, or −17 for La 5d, Ga 4s and Ga 4p. A shell may have gaps between its marks, so its centre is a mean and needn't be a level. Weight in a distant band can pull a mark far out, and the centre too.", "Densities of states are of both spins, and are converged to about 5%, except beside narrow peaks and in dips. Those at the Fermi level are averaged over about 0.1 eV, so beside a steep edge they take in its tail.", "The rest of the states lies in shells that aren't named, such as most elements' outer s, or in no orbital, as between the atoms. Most metals' empty p shells aren't projected on, so their neighbours' counts and shares take in part of that weight.", "The d shell of La is wide enough to take in part of the neighbours' states, so its weight in the filled states and at the Fermi level can be too high.", "The f shell of La is empty in the free atom, so its count is mixed in from other states, and its weight in the filled states and at the Fermi level depends much on the projection."], "caution": "The crystal's structure or ground state is in some doubt; see the notes after the results.", "values": {"filled_shells": {"La 5d": {"electrons_per_atom": 2.4, "centre_eV": -2.44, "lower_mark_eV": -6.4, "upper_mark_eV": -0.4}, "La 4f": {"electrons_per_atom": 0.2, "centre_eV": -1.32, "lower_mark_eV": -4.0, "upper_mark_eV": -0.2}, "Ru 4d": {"electrons_per_atom": 7.4, "centre_eV": -1.77, "lower_mark_eV": -3.9, "upper_mark_eV": -0.6}, "Ga 4s": {"electrons_per_atom": 1.1, "centre_eV": -6.19, "lower_mark_eV": -9.1, "upper_mark_eV": -2.5}, "Ga 4p": {"electrons_per_atom": 2.0, "centre_eV": -2.99, "lower_mark_eV": -9.4, "upper_mark_eV": -0.5}}, "states_at_the_fermi_level_per_eV_per_atom": 0.49, "mean_states_per_eV_per_atom_in_ranges_from_the_fermi_level": {"−1.5 to 0 eV": 0.82, "−0.3 to 0 eV": 0.7, "0 to 0.3 eV": 0.32, "0 to 1.5 eV": 0.4}, "shares_at_the_fermi_level_percent": {"Ru 4d": 40, "Ga 4p": 29, "La 5d": 19, "Ga 4s": 6, "La 4f": 3, "the rest": 3}, "states_at_the_fermi_level_per_eV_per_atom_of_its_element": {"La 5d": 0.46, "La 4f": 0.081, "Ru 4d": 0.97, "Ga 4s": 0.05, "Ga 4p": 0.24}}, "structure": {"cell": {"a": 6.582}, "sites": [["La", "3c", 0, 0.5, 0.5], ["Ru", "3d", 0.5, 0, 0], ["Ga", "1b", 0.5, 0.5, 0.5], ["Ga", "8g", 0.2013, 0.2013, 0.2013]], "relaxed_in": "r²SCAN", "starting_structure": "a calculated one, made by putting other elements into a structure from the Materials Project or the Crystallography Open Database and relaxing it with the learned potential PET-OMat"}, "ground_state": {"method": "r²SCAN", "program": "our DFT code", "energy_above_hull_meV_per_atom": 67, "magnetic_order": "ferromagnetic", "kind_of_order_is_decided_in_this_method": false}, "notes_on_the_results": {"notes": ["Within 1.5 eV of the Fermi level the density of states, per eV and atom and averaged over about 0.1 eV, is highest (1.17) at −1.05 eV. It stays above half of that from −2.58 to −0.68 eV, which reaches beyond those 1.5 eV. Within 1.5 eV of the Fermi level it is lowest (0.30) at +0.20 eV.", "The remaining notes are on the crystal's structure and ground state.", "DFT often gives a metal weak moments that the real one lacks, so this one's may not be real."]}, "run_times": {"this_property": ["Our DFT code, r²SCAN single point with density of states, 2 runs (15 atoms, 6×6×6 k-mesh, 10×10×10 k-mesh for the density of states, spin-polarised): 52 to 59 s each on 16 vCPUs (AMD EPYC)."]}}